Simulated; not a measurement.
{"formula": "BaAgAuSe2", "space_group": "Cmme", "property": "orbital make-up of the electronic states", "method": {"name": "r²SCAN+rVV10, with Löwdin's projections of the states", "program": "our DFT code", "known_error": "In our tests on 61 crystals, our DFT code and VASP agreed within 0.05 eV on a centre and 1 point on a share nine times in ten, but another choice of orbitals often changes a share by 10 to 60% of itself, and typically moves a centre by 0.1 eV, or by 0.3 for an early metal's d and 0.7 for a metal's p."}, "notes": ["Our DFT code projects the states on free atoms' orbitals, made orthogonal by Löwdin's method, and our own script averages over energy, so counts and shares are approximate.", "A shell's centre is the mean energy of the middle 80% of its filled states, over all its element's atoms, and its marks are the means around their 10% and 90% points. Its count includes its share of the bonds, so a formally empty shell has one too.", "Energies are from the valence-band top, and states are counted down to −12 eV, or −17 for Ba 5p and Se 4p. A shell may have gaps between its marks, so its centre is a mean and needn't be a level. Weight in a distant band can pull a mark far out, and the centre too.", "The shares of the highest filled and the lowest empty state are means over any states that are degenerate with them. Those within 0.3 eV can differ, since a flatter band nearby can outweigh that state.", "The rest of the states lies in shells that aren't named, such as most elements' outer s, or in no orbital, as between the atoms. Most metals' empty p shells aren't projected on, so their neighbours' counts and shares take in part of that weight.", "The empty d shell of Ba is projected on for the shares, and not for the counts.", "The d shell of Ba is wide enough to take in part of the neighbours' states, so its weight in the filled states can be too high.", "These states are calculated without spin–orbit coupling, which would split Au 5d, Ba 5p and Se 4p.", "The remaining notes are on the crystal's structure and ground state.", "r²SCAN+rVV10 puts Cu's and Ag's filled d levels too high, so such a compound's gap is typically 0.6 to 1.1 eV too narrow, and can close."], "structure": {"cell": {"a": 6.044, "b": 14.517, "c": 5.725}, "sites": [["Ag", "4a", 0.25, 0, 0], ["Ba", "4g", 0, 0.25, 0.2568], ["Au", "4d", 0, 0, 0.5], ["Se", "8m", 0, 0.134, 0.7598]], "relaxed_in": "r²SCAN+rVV10", "starting_structure": "a calculated one from the Alexandria database"}, "values": {"filled_shells": {"Ag 4d": {"electrons_per_atom": 9.9, "centre_eV": -4.07, "lower_mark_eV": -5.1, "upper_mark_eV": -2.4}, "Ba 5p": {"electrons_per_atom": 6.0, "centre_eV": -13.65, "lower_mark_eV": -14.4, "upper_mark_eV": -12.8}, "Au 5d": {"electrons_per_atom": 9.6, "centre_eV": -4.02, "lower_mark_eV": -5.4, "upper_mark_eV": -2.2}, "Se 4p": {"electrons_per_atom": 5.1, "centre_eV": -3.03, "lower_mark_eV": -5.6, "upper_mark_eV": -1.1}}, "shares_within_0.3_eV_of_the_valence_band_top_percent": {"Au 5d": 37, "Se 4p": 36, "Ag 4d": 5, "Ba 5d": 1, "the rest": 21}, "shares_within_0.3_eV_of_the_conduction_band_bottom_percent": {"Ba 5d": 55, "Se 4p": 10, "Au 5d": 2, "Ag 4d": 1, "the rest": 32}, "shares_of_the_highest_filled_state_percent": {"Se 4p": 40, "Au 5d": 36, "Ag 4d": 6, "Ba 5d": 1, "the rest": 19}, "shares_of_the_lowest_empty_state_percent": {"Ba 5d": 56, "Se 4p": 8, "Au 5d": 4, "Ag 4d": 1, "the rest": 31}}, "ground_state": {"method": "r²SCAN+rVV10", "program": "our DFT code", "energy_above_hull_meV_per_atom": 20, "magnetic_order": "none"}, "notes_on_the_results": {"notes": ["The highest energy at which Ba 5p holds most of the states is −13.42 eV, with no empty range between that and the next filled states."]}, "run_times": {"this_property": ["Our DFT code, r²SCAN+rVV10 single point with density of states, 2 runs (10 atoms, 180 k-points, 10×10×10 k-mesh for the density of states): 31 to 38 s each on 16 vCPUs (AMD EPYC).", "Of these, the runs added for the analysis of the shells (methods run: r²SCAN+rVV10) used 8.3 vCPU-minutes.", "Of these, the runs added for the analysis of the band edges (methods run: r²SCAN+rVV10) used 10 vCPU-minutes.", "A calculation may also rest on runs that weren't added for it."]}}